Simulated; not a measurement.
{"material": "amorphous Ta₇₄La₁₉Si₇ oxide", "nominal_atomic_percent": {"La": 5.8, "O": 69.47, "Si": 2.14, "Ta": 22.6}, "how_its_cells_were_made": "The learned potential PET-MAD-S 1.6 cooled 6 melts of about 99 atoms (starting temperature 3900 to 4500 K) at 85 to 99 K/ps, with its pressure corrected to DFT's, to 45% of their starting temperature, and then to 300 K in a few ps. VASP, in r²SCAN+rVV10 without spin, then relaxed each glass's atoms and volume at 0 K. Springs kept the hot anions from pairing. So fast a quench leaves more disorder than a real glass has, and the composition may really crystallise or unmix.", "cells": 6, "density": {"method": "The volume that VASP's r²SCAN+rVV10 gave after the learned potential's quench.", "known_error": "It was 4% from the measured density (root mean square) in 45 oxide glasses and dense films.", "g_per_cm3": 7.26}, "thermal_conductivity": {"method": "Calculated by the harmonic theory of Allen and Feldman, in r²SCAN+rVV10 without spin, by our plane-wave PAW DFT code. That relaxed each cell's atoms again at its volume, to 0.003 eV/Å, and found its force constants by perturbation theory, at 500 eV and Γ. They were interpolated to 4×4×4 wavevectors, with the long-ranged forces of the Born charges. A mode's diffusivity sums its couplings to the others by the heat flux, and we gave that sum's delta function a Gaussian's standard deviation of 1.1 meV, which is four spacings of the lower half of the modes. The modes have Bose–Einstein statistics, and the structure is frozen at every temperature. Anharmonicity, the long free paths of sound waves, any electrons' heat and a film's interfaces are left out.", "known_error": "It usually reads low, and it failed its check on films. For about 55 bulk oxide glasses at room temperature, it gave a median 0.8 of the measured value, and 0.65 to 1.1 for eight in ten. About a quarter of those were measured as diffusivities, which we multiplied by our own heat capacities. For 19 oxide and nitride films the median was 0.8 too, but that range was 0.5 to 1.6, and it predicted the changes between one laboratory's films no better than assuming none. In–Zn and In–Ga–Zn oxides read 0.45 to 0.75, and no oxide of Hf or Zr could be checked. Other temperatures are nearly unchecked, and the cold values can be much lower still, as Si₃N₄'s was at 100 K.", "numerical_tests": "In tests on three to fourteen oxide cells each, other k-points, a higher cutoff or HSE06 moved the value at 300 K by under 2%. Twice the atoms moved Al₂O₃'s by 2%, and SiO₂'s by −1 ± 8%. VASP's force constants, with our own sum, agreed within 3% in two cells.", "cautions": ["Some of these results are doubtful; see the notes after them."], "at_300_k_w_per_m_k": 0.657, "its_standard_error_over_the_cells": 0.02, "by_cell_at_300_k_w_per_m_k": {"1": 0.708, "2": 0.634, "3": 0.709, "4": 0.637, "5": 0.589, "6": 0.663}, "thermal_diffusivity_at_300_k_mm2_per_s": 0.297, "by_temperature_w_per_m_k": {"100 K": 0.352, "150 K": 0.467, "200 K": 0.55, "250 K": 0.611, "300 K": 0.657, "400 K": 0.716, "500 K": 0.75, "600 K": 0.772}, "notes_on_the_results": {"cautions": ["In cell 5, some interpolated modes away from Γ are imaginary, and are left out."]}}, "minimum_thermal_conductivity": {"method": "Cahill and Pohl's formula, for comparison, with the speeds of sound from Voigt's averages of VASP's r²SCAN+rVV10 elastic constants. For those a learned potential proposed how the ions follow a strain.", "known_error": "For about 75 oxides and nitrides, the value at 300 K was a median 1.0 times the measured one, and 0.7 to 1.6 for eight in ten. Such cells' Young's moduli average about a fifth under the measured ones, so the speeds are probably a tenth low.", "longitudinal_and_transverse_speeds_km_per_s": [4.1, 2.2], "at_300_k_w_per_m_k": 0.76, "at_high_temperature_w_per_m_k": 0.82}, "thermodynamics": {"method": "Our harmonic sums over the same r²SCAN+rVV10 modes of our DFT code, at constant volume.", "known_error": "They weren't checked against measurements. They leave out anharmonicity, expansion, the glass transition and the configurational entropy.", "heat_capacity_j_per_g_k": {"100 K": 0.136, "150 K": 0.196, "200 K": 0.242, "250 K": 0.278, "300 K": 0.305, "400 K": 0.34, "500 K": 0.362, "600 K": 0.375}, "vibrational_entropy_at_300_k_j_per_k_and_mole_of_atoms": 20.8, "zero_point_energy_mev_per_atom": 71.2}, "vibrations": {"method": "Our sums over the same harmonic r²SCAN+rVV10 modes and Allen–Feldman diffusivities of our DFT code, with the cells pooled. A participation ratio is 1 where all atoms share a mode's energy equally.", "known_error": "They weren't checked against measurements. In four cells of various glasses, VASP's wavenumbers agreed within about 5 cm⁻¹ (root mean square). So small a cell describes the lowest band poorly, and overstates a localised mode's participation ratio.", "columns": ["per cent of the modes", "their mean diffusivity in mm²/s", "per cent of the conductivity at 300 K", "their mean participation ratio at Γ", "per cent of the infrared intensity at Γ, by the Born charges of every cell"], "by_wavenumber_per_cm": {"0 to 100": [11.9, 0.481, 25.8, 0.24, 1.1], "100 to 200": [18.5, 0.312, 25.2, 0.34, 5.8], "200 to 300": [15.6, 0.262, 16.5, 0.36, 12.8], "300 to 400": [13.3, 0.277, 13.4, 0.34, 14.9], "400 to 500": [11.2, 0.201, 7.2, 0.26, 11.1], "500 to 600": [7.8, 0.18, 3.7, 0.17, 14.9], "600 to 700": [8.3, 0.218, 3.9, 0.19, 20.9], "700 to 800": [4.2, 0.325, 2.3, 0.19, 8.0], "800 to 900": [4.5, 0.24, 1.5, 0.18, 5.1], "900 to 1000": [3.7, 0.13, 0.5, 0.11, 3.6], "1000 to 1100": [0.9, 0.065, 0.0, 0.05, 1.6], "1100 to 1200": [0.1, 0.044, 0.0, 0.02, 0.1]}}, "dielectric_response": {"method": "Perturbation theory in r²SCAN+rVV10 by our DFT code, on a shifted 2×2×2 mesh, with the ions' part from the harmonic modes at Γ. One soft mode can dominate that part in a cell, so these are medians over every cell.", "known_error": "These weren't themselves checked against measurements. In 356 oxide cells both constants were a median 2% above those of a method in VASP, whose static constant erred by about 25% against measured oxides. That one was 1.6 to 1.8 times too high for five of nine films with much La or Zr, and only 0.4 to 0.6 of the four highest measured constants, those of Nb₂O₅, SrTa₂O₆, LaLuO₃ and a bismuth borate.", "electronic_dielectric_constant": 4.17, "static_dielectric_constant": 19.1, "mean_born_charges_e": {"La": 4.49, "O": -2.41, "Si": 3.73, "Ta": 5.89}}, "run_times": ["r²SCAN+rVV10 relaxation, perturbation theory with a field and Allen–Feldman sums in our DFT code, 6 runs (98 to 102 atoms): 500 to 634 s each on 16 vCPUs (AMD EPYC)."]}